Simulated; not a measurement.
{"film": "amorphous In–Ga–Zn oxide (In:Ga:Zn = 3:1:1)", "defect": "one H in an oxygen vacancy", "method": "Plane-wave PAW DFT in VASP 6.6.1, with the potentials In_d, Ga_d_GW, Zn, O and H, at 450 eV, in a periodic amorphous cell of about 72 metal atoms, made self-consistent at the one k-point (¼, ¼, ¼). Each run begins with a rough one in PBEsol, which in a charged cell gives a BRMIX warning, as it starts from neutral atoms. Every run is a single point at a structure that r²SCAN relaxed in our DFT code, in a cell that a learned potential had quenched. A defect's structure is a minimum from a search about one site. It needn't be the lowest there, nor its charge the stable one. The cell has one defect for about 100 O, and a uniform background cancels any charge. Its O are matched to the perfect film's by the least movement, which also names any vacant site, and a distance from the defect is from the nearest of that site and its H. r²SCAN and LAK are meta-GGAs, and HSE06 is a screened hybrid. A hyperfine coupling, as ESR or ENDOR sees it, is between the cell's one unpaired electron and a nucleus, with the atoms at rest, scalar relativity and no spin–orbit coupling. It has an isotropic (Fermi contact) part and a dipolar one, and its principal values include both. The core's polarisation is included for O, and left out for the metals. The nuclear g-factors are 5.586 for ¹H, −0.758 for ¹⁷O, 1.231 for ¹¹⁵In, 1.344 for ⁶⁹Ga and 0.350 for ⁶⁷Zn, from PySCF's table. An atom's spin is that within its own sphere, so the atoms' spins add up to less than one, and H's small sphere holds only about 37% of a neutral H atom's. The spread is the share of the atoms over which the spin lies, by the participation ratio of their spins' sizes. The pattern's standard deviation is that in field of all the ESR lines together, resolved splittings included, from the couplings of all the cell's In, Ga and H, taken as those isotopes, over all directions, at a g of 2 and in a much greater field. It isn't one line's width, and where one nucleus gives most of it, ESR may see separate lines. In, Ga and Zn count as bonded to O within 2.65, 2.35 and 2.5 Å, and to H within 2.45, 2.2 and 2.25, and H to O within 1.3.", "film's_making": "The film is modelled by 8 cubic, periodic and stoichiometric cells of 168 atoms, with no surface and no hydrogen of their own. A learned potential cooled each from a melt, at 10 K/ps from 1,900 to 700 K, at no pressure. r²SCAN relaxed the cells to zero pressure, though a cube keeps a shear stress of about 1 GPa, and aged them: it put a vacancy (neutral, and +2) or a proton at each O, or a hydride beside each metal atom, relaxed, undid that and relaxed again, and kept any form that was over 0.04 eV lower with no O–O or metal–metal bond. A wider search can still find lower ones. A sputtered or ALD film isn't made so, and its structure may differ.", "known_errors": "Such a form is almost never the stable one, and many sites have none. Of about 2,100, 99% lay over the mean of the two neighbouring charges in HSE06, and a neutral H atom by 1.7 to 3.2 eV. In eight small radicals in r²SCAN, each element's largest principal values were on average within 3% of those of PySCF with all electrons. In another, whose spin lies in a p orbital of O, r²SCAN's isotropic part there was 50% too large, and HSE06's 4%. At a Zn with spin in its d shell, the core's term that is left out can exceed the isotropic coupling. In six defects' cells in r²SCAN, four k-points moved the largest isotropic coupling by at most 3%, though in three the gap closed, so a larger cell, which wasn't tried, might not hold the electron so. LAK's and HSE06's values are at r²SCAN's structure, and would differ at their own. No second code has repeated a film.", "lab_check": "Against the largest principal values at ten nuclei, of interstitial Zn in ZnSe, H in CaF₂, muonium in MgO and the radicals ZnH, GaO and InO, HSE06's median miss was 5%, with eight within 30%, which passes our bars of 15% and three quarters. r²SCAN's was 5%, and LAK's 6%. But the only Ga and In among them, in GaO and InO, were 46 and 68% too small in HSE06, 30 and 44% in r²SCAN, and 10 and 12% in LAK. We found no measured coupling of a vacancy, or in a film.", "series": "Hyperfine couplings: single H atoms in oxygen vacancies in amorphous In–Ga–Zn oxide (In:Ga:Zn = 3:1:1)", "cell": {"name": "cell 2, site 160, from a later search", "atoms_with_no_defect": "In42 Ga14 Zn14 O98", "side_Å": 12.91, "film's_density_g/cm³": 6.27}, "charge": "0", "hydrogen_is": "H on metal", "metals_about_the_vacant_site_in_the_perfect_film": "In3", "atoms_within_4_Å_of_the_defect_or_described_below,_by_their_numbers_in_this_cell,_xyz_in_Å": "the vacant site: -0.42 -0.67 -0.28; H 167: 0.00 0.00 0.00; In 14: 1.64 -0.47 -0.68; In 2: -1.27 -0.14 1.50; In 31: -0.89 -2.62 -0.97; O 137: 1.08 -2.40 -1.72; O 113: 0.14 -1.56 2.31; O 116: -2.41 1.35 0.38; O 100: 0.45 2.76 0.24; O 90: 1.15 0.35 -2.71; O 111: -1.26 -1.81 -2.93; O 145: 2.77 -0.76 1.14; O 88: 2.85 1.46 -0.56; O 92: -0.93 1.28 3.01; O 155: -3.48 -0.38 -1.94; Ga 53: -2.18 -0.29 -3.28; O 112: -2.76 -3.31 -0.30; O 82: -2.59 -1.51 2.45; In 28: 1.69 -0.50 3.21; In 32: -1.49 3.36 -0.34; O 77: 2.04 1.66 2.63; Ga 47: 1.97 3.11 -0.71; In 11: 0.76 -1.49 -3.77; In 36: 0.24 3.02 2.35; Zn 64: 3.49 1.13 1.34; O 73: 3.39 -1.36 -1.52; O 166: -1.67 1.45 -3.40; In 16: 2.96 -3.55 -1.87", "about_this_form": ["In r²SCAN this form's highest filled level lies over the conduction edge or within 0.3 eV of it, so in a larger cell the band may take its electrons."], "electrons": "one more than O²⁻, OH⁻, H⁻ and H₂ need", "spin's_spread": {"r²SCAN": 0.042, "LAK": 0.035, "HSE06": 0.03}, "atom_with_the_most_spin_in_its_sphere": {"r²SCAN": "In 31", "LAK": "In 31", "HSE06": "In 31"}, "nuclei,_which_are_any_H_and_the_atoms_with_the_most_spin_or_contact_density": [{"nucleus": "¹H of atom 167", "neighbours_(and_how_many_O_each_metal_has)": "In at 1.83 Å (5 O), In at 1.97 Å (4 O); nearest O at 2.79 and 2.79 Å", "spin_in_s,_p_and_d": {"r²SCAN": "0.024 0.001 0.000", "LAK": "0.025 0.001 0.000", "HSE06": "0.023 0.001 0.000"}, "isotropic_coupling_MHz": {"r²SCAN": 96, "LAK": 98, "HSE06": 89}, "principal_values_MHz": {"r²SCAN": [93, 94, 100], "LAK": [95, 96, 103], "HSE06": [85, 87, 94]}}, {"nucleus": "¹¹⁵In of atom 31", "neighbours": "O at 2.11, 2.12, 2.15 and 2.16 Å; nearest metal Zn at 3.27 Å", "from_the_defect_Å": 2.12, "in_the_perfect_film": "O at 2.07, 2.07, 2.10, 2.11 and 2.16 Å; nearest metal In at 3.21 Å", "moved_from_there_Å": 0.15, "spin_in_s,_p_and_d": {"r²SCAN": "0.141 0.068 0.007", "LAK": "0.158 0.078 0.004", "HSE06": "0.174 0.070 0.011"}, "isotropic_coupling_MHz": {"r²SCAN": 4535, "LAK": 4924, "HSE06": 5025}, "principal_values_MHz": {"r²SCAN": [4467, 4472, 4665], "LAK": [4841, 4852, 5078], "HSE06": [4947, 4956, 5172]}}, {"nucleus": "¹⁷O of atom 112", "neighbours_(and_how_many_O_each_metal_has)": "Ga at 1.85 Å (5 O), Zn at 2.06 Å (5 O), In at 2.11 Å (4 O), In at 2.20 Å (6 O)", "from_the_defect_Å": 3.53, "in_the_perfect_film": "Ga at 1.85 Å (5 O), In at 2.07 Å (5 O), Zn at 2.14 Å (5 O), In at 2.23 Å (6 O)", "spin_in_s,_p_and_d": {"r²SCAN": "0.011 0.071 0.000", "LAK": "0.011 0.080 0.000", "HSE06": "0.013 0.075 0.000"}, "isotropic_coupling_MHz": {"r²SCAN": -101, "LAK": -106, "HSE06": -112}, "principal_values_MHz": {"r²SCAN": [-87, -88, -129], "LAK": [-91, -92, -135], "HSE06": [-96, -97, -143]}}, {"nucleus": "¹⁷O of atom 137", "neighbours_(and_how_many_O_each_metal_has)": "In at 2.12 Å (4 O), In at 2.21 Å (6 O), In at 2.26 Å (5 O), In at 2.27 Å (6 O)", "from_the_defect_Å": 2.71, "in_the_perfect_film": "In at 2.10 Å (5 O), In at 2.16 Å (6 O), In at 2.23 Å (6 O), In at 2.35 Å (6 O)", "moved_from_there_Å": 0.15, "spin_in_s,_p_and_d": {"r²SCAN": "0.007 0.046 0.000", "LAK": "0.007 0.052 0.000", "HSE06": "0.007 0.048 0.000"}, "isotropic_coupling_MHz": {"r²SCAN": -60.1, "LAK": -64.7, "HSE06": -65.6}, "principal_values_MHz": {"r²SCAN": [-50.7, -51.1, -78.3], "LAK": [-55.2, -55.7, -83.2], "HSE06": [-55.6, -55.9, -85.3]}}, {"nucleus": "¹¹⁵In of atom 14", "neighbours": "O at 2.14, 2.17, 2.24, 2.26 and 2.28 Å; H at 1.83 Å; nearest metal Ga at 3.01 Å", "from_the_defect_Å": 1.83, "in_the_perfect_film": "O at 2.08, 2.14, 2.18, 2.24, 2.28 and 2.35 Å; nearest metal Ga at 3.01 Å", "moved_from_there_Å": 0.06, "spin_in_s,_p_and_d": {"r²SCAN": "0.004 0.006 0.004", "LAK": "0.005 0.007 0.003", "HSE06": "0.006 0.007 0.004"}, "isotropic_coupling_MHz": {"r²SCAN": 144, "LAK": 146, "HSE06": 170}, "principal_values_MHz": {"r²SCAN": [133, 135, 163], "LAK": [134, 137, 167], "HSE06": [159, 159, 191]}}, {"nucleus": "¹¹⁵In of atom 16", "neighbours": "O at 2.14, 2.15, 2.21, 2.26, 2.27 and 2.31 Å; nearest metal Ga at 3.21 Å", "from_the_defect_Å": 4.72, "in_the_perfect_film": "O at 2.14, 2.15, 2.16, 2.27, 2.27 and 2.28 Å; nearest metal Zn at 3.22 Å", "moved_from_there_Å": 0.04, "spin_in_s,_p_and_d": {"r²SCAN": "0.004 0.001 0.001", "LAK": "0.003 0.001 0.001", "HSE06": "0.004 0.002 0.001"}, "isotropic_coupling_MHz": {"r²SCAN": 119, "LAK": 91, "HSE06": 103}, "principal_values_MHz": {"r²SCAN": [116, 117, 123], "LAK": [89, 89, 96], "HSE06": [101, 101, 109]}}, {"nucleus": "¹¹⁵In of atom 11", "neighbours": "O at 2.14, 2.16, 2.20, 2.21, 2.26 and 2.27 Å; nearest metal In at 3.04 Å", "from_the_defect_Å": 3.78, "in_the_perfect_film": "O at 2.12, 2.16, 2.20, 2.21, 2.23 and 2.27 Å; nearest metal In at 3.02 Å", "moved_from_there_Å": 0.03, "spin_in_s,_p_and_d": {"r²SCAN": "0.004 0.001 0.001", "LAK": "0.003 0.001 0.001", "HSE06": "0.004 0.001 0.001"}, "isotropic_coupling_MHz": {"r²SCAN": 124, "LAK": 94, "HSE06": 107}, "principal_values_MHz": {"r²SCAN": [123, 123, 128], "LAK": [92, 92, 98], "HSE06": [105, 106, 111]}}], "ESR_pattern's_standard_deviation_mT": {"whole": {"r²SCAN": 467.0, "LAK": 506.1, "HSE06": 516.8}, "without_the_nucleus_that_adds_most": {"r²SCAN": 38.3, "LAK": 28.6, "HSE06": 33.1}}, "run_times": ["r²SCAN single point with spin, and hyperfine couplings, in VASP (168 atoms): 2,121 s on 16 vCPUs (Intel Xeon).", "LAK single point with spin, and hyperfine couplings, in VASP (168 atoms): 3,693 s on 16 vCPUs (AMD EPYC).", "HSE06 single point with spin, and hyperfine couplings, in VASP (168 atoms): 3,216 s on 32 vCPUs (AMD EPYC)."]}